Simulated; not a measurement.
{"formula": "Pd3Zn3Si", "space_group": "R-3m", "property": "Bader charges", "method": {"name": "r²SCAN, with Bader's analysis of the density", "program": "our DFT code", "known_error": "In our tests on over 100 crystals, our DFT code's and VASP's mean charges of an element differed by 0.01 e in the median, and by about 0.3 e at most, in perchlorates, where our DFT code's match a calculation with all the electrons."}, "notes": ["A Bader charge is not an oxidation state: in a salt it's usually smaller, and in an alloy it also counts how the atoms share the space.", "Our own script averages the atoms' charges, and gives any maximum of the density on a bond between two like atoms of a non-metal or metalloid to those atoms.", "Electrons between the atoms, as in an electride, count as an atom's unless the density has a maximum there."], "structure": {"cell": {"a": 8.342, "c": 5.278}, "sites": [["Pd", "9d", 0.5, 0, 0.5], ["Zn", "9e", 0.5, 0, 0], ["Si", "3a", 0, 0, 0]], "relaxed_in": "r²SCAN", "starting_structure": "a calculated one from the Alexandria database"}, "values": {"mean_charges_e": {"Pd": -0.59, "Zn": 0.47, "Si": 0.35}, "mean_basin_volumes_Å3": {"Pd": 17.5, "Zn": 12.8, "Si": 15.2}}, "ground_state": {"method": "r²SCAN", "program": "our DFT code", "energy_above_hull_meV_per_atom": 101, "magnetic_order": "none"}, "run_times": {"this_property": ["Our DFT code, r²SCAN single point with Bader charges (7 atoms, 10×10×10 k-mesh): 23 s on 4 vCPUs (Intel Xeon)."]}}